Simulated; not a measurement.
{"formula": "Ti4RhIr", "space_group": "P4/mmm", "property": "Mössbauer parameters", "of": {"nucleus": "193Ir"}, "method": {"name": "r²SCAN", "program": "dft", "known_error": "These runs use's own PAW data, which differ from the ground state's."}, "notes": ["Spin–orbit coupling is left out, which can move the gradients at and beside Ir. In our tests it moved some heavy elements' by next to nothing, and Bi's in Bi₂Se₃ by over half."], "structure": {"cell": {"a": 3.054, "c": 9.792}, "sites": [["Ti", "2g", 0, 0, 0.3378], ["Ti", "2h", 0.5, 0.5, 0.1615], ["Rh", "1a", 0, 0, 0], ["Ir", "1d", 0.5, 0.5, 0.5]], "relaxed_in": "r²SCAN", "starting_structure": "a calculated one from the Open Quantum Materials Database"}, "values": {"sites": {"Ir": {"isomer_shift_mm_per_s": 1.42, "quadrupole_splitting_mm_per_s": -1.66, "Vzz_1e21_V_per_m2": -10.8, "asymmetry": 0, "Vzz_axis": "along c"}}}, "ground_state": {"method": "r²SCAN", "program": "dft", "energy_above_hull_meV_per_atom": 0, "magnetic_order": "none"}, "notes_on_the_results": {"notes": ["The parameters are for atoms at rest. Velocities are for the γ ray of 73 keV. The splitting has the sign of eQVzz, for the ground level's tabulated quadrupole moment Q of +751 mb (Stone, IAEA, INDC(NDS)-0833, 2021).", "By Löwdin's projections in the DFT code, Ir's d orbitals hold 8.00 electrons, and dxy + dx²−y² − (dxz + dyz)/2 − dz² is +0.05, with z along the axis of Vzz. These counts move charge from anions to cations, so they compare only between sites with like neighbours, and to about 0.03 electron. A positive imbalance makes Vzz more positive, but uneven p orbitals, which aren't counted, often outweigh it.", "The isomer shift is against Ir metal, from the density at the nucleus by a straight line that is fitted to the measured shifts of 7 sites. So few sites make the known error itself unsure, and five of them are complex ions, which we calculated in salts of our own choice."]}, "run_times": {"this_property": ["r²SCAN single point with electric field gradients (6 atoms, 4,332 k-points): 63 s on 4 vCPUs (Intel Xeon).", "r²SCAN single point with electric field gradients on a coarser k-mesh as a check (6 atoms, 2,048 k-points): 32 s on 4 vCPUs (Intel Xeon).", "r²SCAN single point (6 atoms, 972 k-points): 14 s on 4 vCPUs (AMD EPYC).", "Together these used 7.3 vCPU-minutes."]}}